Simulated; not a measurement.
{"formula": "La5Si2", "space_group": "C2/c", "property": "plasma frequency and Fermi velocity", "method": {"name": "r²SCAN", "program": "The DFT code and BoltzTraP2 26.3.1", "known_error": "In our tests on 28 metals, its plasma frequencies missed the measured ones by 13% in the median and were mostly too high, most of all in the magnets Fe and FeSn, at 1.7 and 2.6 times the measured."}, "notes": ["BoltzTraP2 interpolated the bands from 1022 irreducible k-points. The sums over the Fermi surface are at 300 K, without spin–orbit coupling. The plasma frequency is Drude's, unscreened. All electrons are taken to have one mean free path λ, which isn't calculated. Correlations that make electrons heavier are left out.", "These are the figures of the magnetic order that is given, and can change much with that order."], "caution": "The crystal's structure or ground state is in some doubt; see the notes after the results.", "values": {"plasma_frequency_eV": 1.65, "rms_fermi_velocity_1e5_m_per_s": 1.85, "resistivity_times_mean_free_path_1e-16_ohm_m2": 36.0, "lowest_plasma_frequency_eV": 1.52, "highest_plasma_frequency_eV": 1.84, "resistivity_times_mean_free_path_along_best_axis_1e-16_ohm_m2": 31.3, "resistivity_times_mean_free_path_along_worst_axis_1e-16_ohm_m2": 40.5, "spin_polarisation_of_current_percent": 12}, "structure": {"cell": {"a": 16.497, "b": 6.665, "c": 8.256, "beta": 97.51}, "sites": [["La", "4e", 0, 0.1115, 0.25], ["La", "8f", 0.0911, 0.3771, 0.93], ["La", "8f", 0.2236, 0.0924, 0.318], ["Si", "8f", 0.1043, 0.1913, 0.5872]], "relaxed_in": "r²SCAN", "starting_structure": "a calculated one from the Alexandria database"}, "ground_state": {"method": "r²SCAN", "program": "dft", "energy_above_hull_meV_per_atom": 16, "magnetic_order": "ferromagnetic", "kind_of_order_is_decided_in_this_method": false}, "notes_on_the_results": {"notes": ["The plasma frequency is 1.84 eV at 8° from a, 1.58 at 8° from the normal to the ab plane and 1.52 along b, with a root mean square of 1.65.", "The resistivity times λ is 31.3 × 10⁻¹⁶ Ω m² at 2° from a, 37.6 at 2° from the normal to the ab plane and 40.5 along b, with a harmonic mean of 36.0.", "The mean plasma frequency is 1.23 eV for the majority spin and 1.10 eV for the minority spin, which add in squares. In these sums the two spins have 0.58 and 0.40 states per eV and atom, with root-mean-square velocities of 1.80 and 1.92 × 10⁵ m/s. With one relaxation time, the current's spin polarisation is 12%, in favour of the majority spin.", "The remaining notes are on the crystal's structure and ground state.", "The magnetic order is undecided, since a rougher run with opposed spins, which are slight within the atomic spheres, ended near or below parallel spins and wasn't followed up. DFT often gives a metal weak moments that the real one lacks, so this one's may not be real."]}, "run_times": {"this_property": ["r²SCAN single point with band energies, 8 runs (14 atoms, 240 k-points, spin-polarised): from 1.7 min (bands at 57 k-points) to 3.0 min (bands at 511 k-points) on 16 vCPUs (AMD EPYC), summing to 20 min.", "BoltzTraP2, band interpolation and Boltzmann transport, 4 runs (14 atoms): from 5 s (19 bands, 57 irreducible k-points) to 9 s (21 bands, 1,022 irreducible k-points) on 4 vCPUs (AMD EPYC), summing to 28 s.", "Together these used 5.4 vCPU-hours."]}}